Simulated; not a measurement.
{"material": "amorphous SiO₂/largely crystalline HfO₂ with an oxide layer of 75% Po and 25% Ta", "family": "dipole layers between amorphous silica and largely crystalline hafnia", "design": {"dopant": "Po", "codopant": "Ta", "share": 25}, "added_cations_1e14_per_cm2": {"Po": 5.44, "Ta": 1.81}, "method": "Learned potentials made this structure. NEP89 quenched the two films, and PET-MAD relaxed them, and then, with every mass set to 25 u, melted the middle of the stack at 5000 K, held it at 3200 K for 4.5 ps, cooled it to 1400 K in 9 ps and then to 100 K, and relaxed it. r²SCAN at 500 eV (PAW, Γ point, dipole correction) then relaxed it for up to 12 steps, towards 0.12 eV/Å. Atoms tagged 0 stayed where the potentials put them, and those tagged 2 moved as one body. The undoped stacks' and crystalline oxides' values were calculated beforehand in the DFT code, with the same PAW files. A threshold shift is the vacuum step of a blank, which is the same stack with a layer of HfO₂, less this stack's.", "check_against_measurements": "This method missed its check: for six elements, differences between mean shifts were 0.32 V off, where 0.25 was allowed and predicting no change gives 0.44. That supports a large change's direction, and not its size. The other quantities are unchecked. No measured shift was compared for Po.", "limits": "There is no silicon channel, gate metal or fixed charge, and the layer was put at the interface by hand. The potentials have no explicit long-range electrostatics. PET-MAD's energies favour large dipoles more than r²SCAN's do, so it probably exaggerates differences between layers. The slab's free faces can set its gap. The melt's height is fixed by an assumed volume for each oxide, which the added thickness mostly repeats.", "note": "This is one small glass. Its step scatters from glass to glass by 0.6 to 1.2 V, depending on the layer, so only the mean of many is a prediction. A state's shares are as the DFT code divides it among the atoms, and another division would give other shares.", "zero_of_the_shifts": "The blank only adds HfO₂ to HfO₂, which should shift nothing, yet its vacuum step lies 0.26 ± 0.05 V from that of the stack with no layer, for an unknown cause. So the zero of these shifts is unsure by about that much, and those from the blank were mostly more negative than the measured ones.", "threshold_shift_of_all_cells_V": {"mean": -0.857, "standard_error": 0.063, "cells": 126, "mean_from_the_stack_with_no_layer": -0.587}, "r2SCAN": {"vacuum_step_hafnia_less_silica_eV": -1.095, "slab_gap_eV": 2.838, "highest_filled_state_shares": {"Si": 0.0, "O": 0.94, "Hf": 0.05, "Ta": 0.0, "Po": 0.01}, "lowest_empty_state_shares": {"Si": 0.01, "O": 0.39, "Hf": 0.0, "Ta": 0.0, "Po": 0.59}, "threshold_shift_V": -0.51, "largest_force_left_eV_per_angstrom": 0.124, "dopants": {"Po": {"effective_coordination_number": 3.78, "oxygen_bond_angstrom": 2.081, "share_of_its_oxygens_on_Si": 0.48, "share_of_its_oxygens_on_Hf": 0.35}, "Ta": {"effective_coordination_number": 4.56, "oxygen_bond_angstrom": 1.93, "share_of_its_oxygens_on_Si": 0.1, "share_of_its_oxygens_on_Hf": 0.5}}, "Si_O_Si_bridges": 40, "oxygens_on_one_Si": 16, "O_O_bonds": 0}, "structure_from_the_learned_potentials": {"cell_angstrom": [10.5, 10.5, 30.0], "elements": "Si Si O O Si O O Si O Si Si Si O O O O Si Si O O O O Si O O O O O Si O Si O O O O O Si O Si O Si O O O O O O O O O Si O Si Si Si Si O Si O O O O O Si Si O O O O O O Si O Hf O Hf O O O O O O O O O Hf O Hf Hf O O O O O O Hf Hf O Hf Hf O O O O O O Hf Hf O Hf Hf Hf O O Hf O Hf O O Hf O Hf O O Hf Hf O Hf O O O O O O Hf O O O O Hf O Hf O O O O Ta O O O O Po O O O Po Po O O O O Po O Ta Po Po O O O", "tags": "0110000100011010001011010101101001010110101110000001011100011110110101012221211111212112122112121111211222211121222122222222121122211122112211111111111111111111111111111", "positions_angstrom": [[4.136, 7.156, 6.433], [6.18, 7.787, 13.277], [7.613, 3.209, 11.303], [8.192, 3.64, 8.751], [0.783, 10.255, 6.085], [3.46, 0.611, 9.117], [5.888, 6.121, 8.651], [4.053, 6.381, 11.766], [10.328, 5.417, 8.03], [1.398, 2.364, 6.578], [1.23, 7.497, 6.004], [7.909, 7.533, 15.629], [9.28, 7.704, 12.004], [1.045, 3.868, 6.154], [2.674, 2.83, 10.216], [9.166, 0.664, 8.95], [3.33, 0.616, 7.51], [4.938, 7.411, 9.048], [3.435, 3.104, 16.272], [4.761, 0.127, 6.97], [5.751, 2.281, 12.894], [7.478, 3.748, 21.025], [5.347, 4.935, 7.629], [3.247, 0.68, 11.722], [4.253, 4.158, 8.539], [7.008, 6.812, 16.813], [7.31, 9.97, 7.186], [0.782, 6.504, 10.32], [9.676, 6.736, 10.828], [4.71, 5.647, 6.314], [8.709, 3.775, 10.279], [0.608, 2.029, 7.959], [0.932, 1.259, 5.449], [1.043, 0.748, 10.208], [3.703, 7.352, 7.992], [3.998, 4.888, 11.151], [5.804, 9.42, 7.254], [5.274, 2.655, 10.362], [2.651, 7.964, 16.647], [8.168, 1.87, 6.804], [10.458, 1.592, 9.369], [9.794, 10.191, 6.681], [6.463, 1.007, 15.119], [5.31, 6.517, 12.785], [2.772, 6.832, 12.616], [0.265, 6.257, 5.561], [1.03, 7.616, 7.633], [5.348, 8.243, 6.186], [2.071, 10.156, 7.103], [5.714, 8.797, 8.758], [7.937, 3.423, 7.178], [10.026, 2.828, 10.308], [8.584, 0.428, 7.428], [2.612, 1.203, 10.366], [4.05, 3.674, 10.08], [1.68, 7.524, 13.603], [6.418, 3.913, 7.001], [10.377, 4.962, 6.467], [2.784, 7.264, 5.576], [4.335, 7.392, 10.528], [0.53, 6.423, 13.786], [9.025, 5.248, 10.883], [8.107, 2.531, 14.174], [0.256, 6.779, 8.798], [6.388, 2.15, 11.404], [7.381, 7.104, 14.156], [2.973, 2.084, 6.88], [9.342, 7.455, 9.349], [0.846, 8.879, 5.234], [2.353, 7.946, 15.044], [8.918, 4.305, 6.223], [6.471, 2.501, 14.315], [3.542, 0.234, 24.702], [10.162, 7.232, 23.239], [6.028, 1.983, 22.939], [8.835, 5.324, 20.588], [6.026, 5.482, 22.946], [7.206, 2.069, 19.147], [9.409, 6.571, 18.47], [10.025, 3.683, 21.095], [4.638, 3.804, 21.119], [7.098, 5.692, 19.474], [0.777, 8.98, 22.946], [8.85, 4.196, 16.149], [0.774, 5.483, 22.952], [0.8, 7.303, 18.756], [1.281, 9.009, 13.041], [2.249, 1.983, 24.331], [6.03, 0.361, 19.419], [8.791, 3.731, 24.707], [8.751, 1.988, 22.743], [4.7, 7.118, 20.947], [9.953, 0.266, 21.221], [3.504, 1.99, 22.747], [7.537, 0.23, 20.768], [10.162, 3.732, 23.236], [3.287, 1.904, 20.532], [2.217, 7.46, 20.268], [0.685, 3.456, 19.185], [8.652, 1.968, 20.589], [6.027, 8.981, 22.943], [2.148, 0.059, 20.29], [6.31, 10.318, 17.573], [3.503, 8.98, 22.75], [3.54, 3.732, 24.705], [8.749, 5.481, 22.75], [2.248, 5.481, 24.335], [3.338, 9.055, 20.711], [9.262, 6.615, 15.857], [8.9, 9.128, 20.637], [2.248, 8.981, 24.334], [0.955, 0.295, 18.528], [8.791, 0.235, 24.697], [8.789, 7.232, 24.709], [7.497, 8.981, 24.331], [6.402, 4.197, 17.537], [10.165, 0.233, 23.23], [6.349, 3.731, 24.756], [3.499, 5.481, 22.749], [7.499, 1.983, 24.327], [3.539, 7.231, 24.704], [4.915, 0.233, 23.232], [6.352, 0.234, 24.757], [1.099, 3.731, 24.763], [3.057, 5.383, 20.527], [7.497, 5.481, 24.334], [3.678, 0.264, 15.706], [6.03, 3.698, 19.602], [1.102, 0.233, 24.757], [1.099, 7.234, 24.766], [6.349, 7.233, 24.759], [4.765, 2.012, 19.218], [4.644, 0.281, 21.16], [4.233, 5.023, 18.87], [4.911, 3.732, 23.231], [8.751, 8.978, 22.748], [10.047, 1.676, 19.1], [9.682, 7.205, 21.087], [0.777, 1.984, 22.943], [4.912, 7.23, 23.233], [4.264, 8.105, 16.759], [5.26, 9.752, 16.018], [5.793, 3.777, 14.996], [2.155, 3.58, 20.752], [6.89, 0.66, 11.108], [8.838, 10.314, 13.331], [1.594, 2.6, 15.903], [1.141, 5.43, 19.554], [7.127, 8.536, 19.747], [4.579, 9.218, 19.202], [0.895, 3.735, 17.204], [8.535, 0.622, 15.143], [1.738, 1.528, 14.133], [9.078, 4.147, 18.832], [1.814, 9.02, 17.617], [9.629, 5.003, 14.358], [8.316, 9.64, 11.469], [6.703, 8.543, 11.928], [10.262, 9.154, 19.121], [2.1, 1.997, 18.811], [2.045, 6.609, 17.296], [5.674, 7.371, 19.039], [7.912, 9.128, 15.769], [8.295, 5.338, 17.517], [2.817, 10.441, 13.637], [4.68, 4.692, 16.521], [0.786, 1.051, 16.627], [0.672, 3.736, 14.616], [5.418, 8.85, 14.2]]}, "structure_after_r2SCAN": {"cell_angstrom": [10.5, 10.5, 30.0], "elements": "Si Si O O Si O O Si O Si Si Si O O O O Si Si O O O O Si O O O O O Si O Si O O O O O Si O Si O Si O O O O O O O O O Si O Si Si Si Si O Si O O O O O Si Si O O O O O O Si O Hf O Hf O O O O O O O O O Hf O Hf Hf O O O O O O Hf Hf O Hf Hf O O O O O O Hf Hf O Hf Hf Hf O O Hf O Hf O O Hf O Hf O O Hf Hf O Hf O O O O O O Hf O O O O Hf O Hf O O O O Ta O O O O Po O O O Po Po O O O O Po O Ta Po Po O O O", "tags": "0110000100011010001011010101101001010110101110000001011100011110110101012221211111212112122112121111211222211121222122222222121122211122112211111111111111111111111111111", "positions_angstrom": [[4.136, 7.156, 6.433], [6.287, 7.492, 13.318], [7.655, 3.118, 11.3], [8.192, 3.64, 8.751], [0.783, 10.255, 6.085], [3.46, 0.611, 9.117], [5.888, 6.121, 8.651], [4.126, 6.31, 11.745], [10.328, 5.417, 8.03], [1.398, 2.364, 6.578], [1.23, 7.497, 6.004], [8.06, 7.155, 15.643], [9.439, 7.661, 12.047], [1.045, 3.868, 6.154], [2.684, 2.767, 10.238], [9.166, 0.664, 8.95], [3.33, 0.616, 7.51], [4.938, 7.411, 9.048], [3.713, 2.726, 16.527], [4.761, 0.127, 6.97], [5.931, 2.081, 12.959], [7.758, 3.29, 21.227], [5.347, 4.935, 7.629], [3.18, 0.566, 11.752], [4.253, 4.158, 8.539], [7.306, 6.4, 16.919], [7.31, 9.97, 7.186], [0.829, 6.447, 10.295], [9.758, 6.665, 10.867], [4.71, 5.647, 6.314], [8.727, 3.738, 10.279], [0.608, 2.029, 7.959], [0.932, 1.259, 5.449], [1.035, 0.693, 10.193], [3.703, 7.352, 7.992], [3.934, 4.847, 11.112], [5.804, 9.42, 7.254], [5.282, 2.618, 10.44], [3.0, 7.544, 16.833], [8.168, 1.87, 6.804], [10.473, 1.569, 9.362], [9.794, 10.191, 6.681], [6.631, 0.661, 15.108], [5.44, 6.272, 12.688], [2.944, 6.872, 12.659], [0.265, 6.257, 5.561], [1.03, 7.616, 7.633], [5.348, 8.243, 6.186], [2.071, 10.156, 7.103], [5.714, 8.797, 8.758], [7.937, 3.423, 7.178], [10.058, 2.812, 10.298], [8.584, 0.428, 7.428], [2.609, 1.137, 10.395], [4.053, 3.617, 10.073], [1.89, 7.306, 13.817], [6.418, 3.913, 7.001], [10.377, 4.962, 6.467], [2.784, 7.264, 5.576], [4.382, 7.367, 10.541], [0.748, 6.176, 13.722], [9.055, 5.199, 10.913], [8.307, 2.232, 14.308], [0.256, 6.779, 8.798], [6.442, 2.04, 11.412], [7.424, 6.721, 14.207], [2.973, 2.084, 6.88], [9.364, 7.433, 9.412], [0.846, 8.879, 5.234], [2.609, 7.366, 15.271], [8.918, 4.305, 6.223], [6.662, 2.218, 14.388], [3.88, -0.246, 24.917], [10.5, 6.751, 23.454], [6.366, 1.502, 23.154], [9.076, 4.812, 20.868], [6.364, 5.001, 23.161], [7.546, 1.614, 19.366], [9.908, 6.255, 18.293], [10.327, 3.208, 21.298], [4.969, 3.328, 21.312], [7.482, 5.31, 19.6], [1.115, 8.5, 23.161], [9.174, 3.948, 16.27], [1.113, 5.002, 23.167], [1.208, 6.887, 18.98], [1.48, 8.874, 13.562], [2.587, 1.502, 24.546], [6.362, -0.102, 19.568], [9.129, 3.25, 24.922], [9.09, 1.507, 22.958], [5.091, 6.666, 21.139], [10.273, -0.211, 21.423], [3.843, 1.509, 22.962], [7.852, -0.261, 20.957], [10.5, 3.252, 23.451], [3.626, 1.465, 20.75], [2.586, 7.019, 20.534], [1.003, 3.04, 19.434], [8.971, 1.463, 20.826], [6.365, 8.501, 23.158], [2.501, -0.4, 20.471], [6.54, 10.028, 17.656], [3.841, 8.5, 22.965], [3.878, 3.251, 24.92], [9.087, 5.001, 22.965], [2.586, 5.0, 24.55], [3.707, 8.626, 20.925], [9.506, 6.409, 15.734], [9.228, 8.654, 20.832], [2.586, 8.5, 24.549], [1.28, -0.117, 18.726], [9.129, -0.246, 24.912], [9.127, 6.752, 24.924], [7.835, 8.5, 24.546], [6.669, 3.737, 17.718], [10.503, -0.248, 23.445], [6.688, 3.25, 24.971], [3.838, 5.001, 22.964], [7.837, 1.502, 24.542], [3.878, 6.751, 24.919], [5.253, -0.248, 23.447], [6.69, -0.246, 24.972], [1.438, 3.25, 24.978], [3.4, 4.935, 20.76], [7.835, 5.0, 24.549], [3.887, -0.128, 15.76], [6.341, 3.223, 19.764], [1.44, -0.247, 24.972], [1.437, 6.754, 24.981], [6.687, 6.752, 24.974], [5.087, 1.554, 19.406], [4.998, -0.18, 21.356], [4.584, 4.601, 19.088], [5.249, 3.251, 23.446], [9.089, 8.498, 22.963], [10.364, 1.249, 19.326], [9.95, 6.708, 21.225], [1.115, 1.503, 23.158], [5.25, 6.749, 23.448], [4.61, 7.756, 16.884], [5.515, 9.408, 16.092], [5.981, 3.435, 15.157], [2.486, 3.14, 20.983], [6.953, 0.554, 11.072], [8.928, 10.153, 13.298], [1.873, 2.277, 16.138], [1.491, 5.009, 19.78], [7.51, 8.134, 19.752], [4.916, 8.751, 19.372], [1.165, 3.359, 17.458], [8.675, 0.293, 15.152], [1.941, 1.291, 14.319], [9.441, 3.847, 19.029], [2.138, 8.608, 17.765], [9.99, 4.726, 14.474], [8.338, 9.484, 11.473], [6.814, 8.353, 12.021], [10.637, 8.71, 19.354], [2.418, 1.571, 19.038], [2.55, 6.193, 17.604], [6.009, 6.935, 19.211], [7.934, 8.774, 15.729], [8.67, 5.023, 17.694], [3.053, 10.277, 13.732], [4.974, 4.292, 16.771], [1.072, 0.703, 16.833], [1.077, 3.589, 14.889], [5.485, 8.517, 14.245]]}, "run_times": ["melt and quench of 2 cells with the learned potential PET-MAD, 64 runs (169 atoms): 2,143 to 4,948 s each on 4 vCPUs (AMD EPYC, Intel Xeon).", "r²SCAN relaxation, 128 runs (169 atoms): 543 to 2,041 s each on 16 vCPUs (AMD EPYC, Intel Xeon).", "HSE06 single point, 4 runs (169 atoms): 779 to 1,603 s each on 16 vCPUs (AMD EPYC)."]}